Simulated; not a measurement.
{"material": "Al(001) on B-ended ZrB₂(0001) (aluminium diboride structure)", "family": "metal films on borides", "design": {"metal": "Al(001)", "substrate": "ZrB2(0001):B"}, "interface": "Al(001) on B-ended ZrB₂(0001) (aluminium diboride structure)", "metal_structure": "fcc", "model": "A clean film on a clean face, at 0 K. It is strained to a common cell with at least six of its atoms to a layer, and never to a smaller one or a multiple of that, even where the two lattices match, so it usually meets the face at many different sites. The work of adhesion is the work to part them, or twice the metal's surface energy if that is less. The contact angle follows from it by the Young–Dupré equation.", "method": "r²SCAN+rVV10 with PAW at 450 eV, in the DFT code. The learned potential PET-MAD searched for the face's reconstruction and the film's placing, and DFT relaxed the lowest that it found, with the ceramic's lower half held and the film's outer layers rigid. There is no dipole correction. Each material's crystal and surface energy, and an insulator's band edges, were calculated once beforehand, and aren't among this design's timed runs.", "check_against_measurements": {"summary": "The work of adhesion was compared with published wetting, mostly read at second hand (Samsonov 1973, Passerone 2006 and 2007, and others). Nearly all is of liquid drops, whose works were divided by 0.78, the median ratio of the liquids' measured tensions to the calculated surface energies. On 18 pairs, changes were 1.21 J/m² off, against 1.36 for predicting none. All 18 were calculated to wet fully, though 13 were measured at over 90°, perhaps on oxidised faces. Each value is then twice the metal's surface energy, whatever the substrate. With one disputed pair, Cu on TiB₂, the method is no better than predicting no change. The height is unchecked. Those pairs are all on TiB₂, ZrB₂ and HfB₂, so the other borides are unchecked, as are films of Sb, Bi and compounds.", "properties": {"work of adhesion": {"bar": "missed, with an error in a change of 1.21 J/m² where at most 0.45 was allowed, and 55% of signs right where 80% were needed", "least_change_taken_as_resolved": "1.3 J/m²"}}}, "work_of_adhesion_J_per_m2": 2.39, "work_to_part_J_per_m2": 3.81, "work_to_part_before_sides_relax_J_per_m2": 4.18, "work_to_part_by_PET_MAD_J_per_m2": 2.9, "contact_angle_degrees": 0, "metal_surface_energy_J_per_m2": 1.2, "ceramic_surface_energy_mean_of_both_faces_J_per_m2": 4.35, "first_layer_above_highest_ceramic_atom_angstrom": 1.78, "first_layer_to_nearest_ceramic_atom": {"Al–B": {"least_angstrom": 2.23, "mean_angstrom": 2.29}, "Al–Zr": {"least_angstrom": 3.38, "mean_angstrom": 3.71}}, "area_angstrom2": 78.0, "film_principal_strains": [0.0094, -0.0287], "angle_as_laid_between_film_shortest_in_plane_bond_and_face_shortest_repeat_degrees": 0.0, "k_mesh": [5, 2, 1], "structure_relaxed_by_PET_MAD": {"cell_angstrom": [[4.746, 2.74, 0.0], [-9.492, 10.96, 0.0], [0.0, 0.0, 27.668]], "elements": ["B", "B", "B", "B", "B", "B", "B", "B", "B", "B", "B", "B", "B", "B", "B", "B", "B", "B", "Zr", "Zr", "Zr", "Zr", "Zr", "Zr", "Zr", "Zr", "Zr", "B", "B", "B", "B", "B", "B", "B", "B", "B", "B", "B", "B", "B", "B", "B", "B", "B", "B", "Zr", "Zr", "Zr", "Zr", "Zr", "Zr", "Zr", "Zr", "Zr", "B", "B", "B", "B", "B", "B", "B", "B", "B", "B", "B", "B", "B", "B", "B", "B", "B", "B", "Zr", "Zr", "Zr", "Zr", "Zr", "Zr", "Zr", "Zr", "Zr", "Al", "Al", "Al", "Al", "Al", "Al", "Al", "Al", "Al", "Al", "Al", "Al", "Al", "Al", "Al", "Al", "Al", "Al", "Al", "Al", "Al", "Al", "Al", "Al", "Al", "Al", "Al", "Al", "Al", "Al", "Al", "Al", "Al", "Al", "Al", "Al", "Al", "Al", "Al", "Al"], "positions_angstrom": [[-6.321, 9.12, 14.301], [-4.734, 6.391, 14.27], [-3.165, 9.123, 14.326], [-3.157, 3.663, 14.268], [-1.592, 6.385, 14.321], [3.157, 3.666, 14.291], [-0.01, 3.654, 14.326], [-4.75, 11.871, 14.344], [-7.914, 11.874, 14.343], [-4.734, 10.04, 14.302], [-3.164, 7.297, 14.27], [-1.568, 10.044, 14.325], [-1.59, 4.567, 14.267], [0.016, 7.314, 14.32], [-0.003, 1.841, 14.29], [1.589, 4.579, 14.325], [-7.9, 10.049, 14.346], [-6.324, 12.794, 14.343], [-6.325, 10.96, 12.514], [-4.743, 8.219, 12.487], [-3.162, 10.964, 12.518], [-3.162, 5.481, 12.477], [-1.58, 8.221, 12.51], [-1.582, 2.744, 12.483], [0.002, 5.482, 12.51], [-9.491, 10.964, 12.508], [1.584, 2.741, 12.515], [-6.328, 9.136, 10.736], [-4.747, 6.394, 10.728], [-3.161, 9.137, 10.736], [-3.164, 3.653, 10.727], [-1.578, 6.396, 10.732], [3.165, 3.652, 10.734], [0.004, 3.654, 10.735], [-4.744, 11.874, 10.74], [1.584, 0.914, 10.74], [-4.745, 10.049, 10.737], [-3.161, 7.309, 10.728], [-6.329, 7.307, 10.737], [-1.578, 4.568, 10.727], [-0.001, 7.306, 10.732], [0.003, 1.826, 10.735], [1.582, 4.565, 10.735], [-7.908, 10.047, 10.741], [3.165, 1.827, 10.74], [-6.328, 10.96, 8.962], [-4.746, 8.22, 8.962], [-3.164, 10.96, 8.962], [-3.164, 5.48, 8.962], [-1.582, 8.22, 8.962], [-1.582, 2.74, 8.962], [0.0, 5.48, 8.962], [0.0, 0.0, 8.962], [1.582, 2.74, 8.962], [-6.328, 9.134, 7.189], [-4.746, 6.394, 7.189], [-3.164, 9.134, 7.189], [-3.164, 3.654, 7.189], [-1.582, 6.394, 7.189], [3.164, 3.654, 7.189], [0.0, 3.654, 7.189], [-4.746, 11.874, 7.189], [1.582, 0.914, 7.189], [-4.747, 10.047, 7.189], [-3.165, 7.307, 7.189], [-1.583, 10.047, 7.189], [-1.583, 4.566, 7.189], [-0.001, 7.307, 7.189], [-0.001, 1.826, 7.189], [1.581, 4.566, 7.189], [-7.911, 10.047, 7.189], [3.163, 1.826, 7.189], [-6.328, 10.96, 5.5], [-4.746, 8.22, 5.5], [-3.164, 10.96, 5.5], [-3.164, 5.48, 5.5], [-1.582, 8.22, 5.5], [-1.582, 2.74, 5.5], [-0.0, 5.48, 5.5], [4.746, 2.74, 5.5], [1.582, 2.74, 5.5], [0.051, 10.865, 15.872], [-1.379, 13.329, 16.028], [-2.736, 15.696, 16.266], [-4.113, 18.086, 16.336], [-5.523, 20.527, 16.346], [2.562, 12.001, 16.329], [1.181, 14.375, 16.242], [-4.915, 13.986, 15.961], [-6.371, 16.51, 15.868], [-7.908, 19.173, 15.864], [-0.262, 8.777, 18.12], [-1.697, 11.241, 18.114], [-3.158, 13.677, 18.12], [-4.604, 16.116, 18.121], [-6.04, 18.58, 18.121], [2.024, 10.094, 18.122], [0.61, 12.566, 18.123], [-0.776, 15.049, 18.119], [-2.156, 17.529, 18.117], [-3.579, 20.002, 18.121], [0.171, 10.666, 20.173], [-1.252, 13.132, 20.173], [-2.676, 15.598, 20.173], [-4.1, 18.064, 20.173], [-5.524, 20.53, 20.173], [2.544, 12.036, 20.173], [1.12, 14.502, 20.173], [-5.049, 14.228, 20.173], [-6.473, 16.694, 20.173], [-7.897, 19.16, 20.173], [-0.303, 8.748, 22.168], [-1.727, 11.214, 22.168], [-3.151, 13.68, 22.168], [-4.575, 16.146, 22.168], [-5.998, 18.612, 22.168], [2.07, 10.118, 22.168], [0.646, 12.584, 22.168], [-0.778, 15.05, 22.168], [-2.202, 17.516, 22.168], [-3.626, 19.982, 22.168]]}, "structure_relaxed_by_DFT": {"cell_angstrom": [[4.746, 2.74, 0.0], [-9.492, 10.96, 0.0], [0.0, 0.0, 27.668]], "elements": ["B", "B", "B", "B", "B", "B", "B", "B", "B", "B", "B", "B", "B", "B", "B", "B", "B", "B", "Zr", "Zr", "Zr", "Zr", "Zr", "Zr", "Zr", "Zr", "Zr", "B", "B", "B", "B", "B", "B", "B", "B", "B", "B", "B", "B", "B", "B", "B", "B", "B", "B", "Zr", "Zr", "Zr", "Zr", "Zr", "Zr", "Zr", "Zr", "Zr", "B", "B", "B", "B", "B", "B", "B", "B", "B", "B", "B", "B", "B", "B", "B", "B", "B", "B", "Zr", "Zr", "Zr", "Zr", "Zr", "Zr", "Zr", "Zr", "Zr", "Al", "Al", "Al", "Al", "Al", "Al", "Al", "Al", "Al", "Al", "Al", "Al", "Al", "Al", "Al", "Al", "Al", "Al", "Al", "Al", "Al", "Al", "Al", "Al", "Al", "Al", "Al", "Al", "Al", "Al", "Al", "Al", "Al", "Al", "Al", "Al", "Al", "Al", "Al", "Al"], "positions_angstrom": [[-6.321, 9.129, 14.305], [-4.731, 6.393, 14.26], [-3.172, 9.118, 14.325], [-3.157, 3.67, 14.259], [-1.599, 6.385, 14.313], [3.157, 3.678, 14.278], [-0.023, 3.66, 14.317], [-4.757, 11.875, 14.341], [-7.925, 11.884, 14.336], [-4.744, 10.04, 14.307], [-3.171, 7.294, 14.261], [-1.564, 10.044, 14.325], [-1.599, 4.569, 14.258], [0.016, 7.317, 14.313], [-0.017, 1.844, 14.277], [1.588, 4.59, 14.317], [-7.904, 10.056, 14.342], [-6.327, 12.806, 14.337], [-6.329, 10.965, 12.525], [-4.746, 8.222, 12.492], [-3.165, 10.964, 12.529], [-3.165, 5.482, 12.474], [-1.583, 8.222, 12.516], [-1.586, 2.746, 12.48], [-0.002, 5.484, 12.514], [-9.494, 10.965, 12.513], [1.579, 2.745, 12.52], [-6.331, 9.138, 10.739], [-4.749, 6.396, 10.729], [-3.164, 9.138, 10.737], [-3.166, 3.654, 10.727], [-1.581, 6.397, 10.73], [3.164, 3.653, 10.734], [0.001, 3.656, 10.732], [-4.746, 11.875, 10.742], [1.582, 0.915, 10.741], [-4.748, 10.051, 10.739], [-3.164, 7.31, 10.729], [-6.331, 7.309, 10.737], [-1.581, 4.569, 10.727], [-0.003, 7.308, 10.73], [0.001, 1.826, 10.734], [1.58, 4.566, 10.732], [-7.91, 10.048, 10.742], [3.163, 1.827, 10.741], [-6.328, 10.96, 8.962], [-4.746, 8.22, 8.962], [-3.164, 10.96, 8.962], [-3.164, 5.48, 8.962], [-1.582, 8.22, 8.962], [-1.582, 2.74, 8.962], [0.0, 5.48, 8.962], [0.0, 0.0, 8.962], [1.582, 2.74, 8.962], [-6.328, 9.134, 7.189], [-4.746, 6.394, 7.189], [-3.164, 9.134, 7.189], [-3.164, 3.654, 7.189], [-1.582, 6.394, 7.189], [3.164, 3.654, 7.189], [0.0, 3.654, 7.189], [-4.746, 11.874, 7.189], [1.582, 0.914, 7.189], [-4.747, 10.047, 7.189], [-3.165, 7.307, 7.189], [-1.583, 10.047, 7.189], [-1.583, 4.566, 7.189], [-0.001, 7.307, 7.189], [-0.001, 1.826, 7.189], [1.581, 4.566, 7.189], [-7.911, 10.047, 7.189], [3.163, 1.826, 7.189], [-6.328, 10.96, 5.5], [-4.746, 8.22, 5.5], [-3.164, 10.96, 5.5], [-3.164, 5.48, 5.5], [-1.582, 8.22, 5.5], [-1.582, 2.74, 5.5], [-0.0, 5.48, 5.5], [4.746, 2.74, 5.5], [1.582, 2.74, 5.5], [0.071, 10.831, 15.873], [-1.321, 13.231, 16.125], [-2.692, 15.624, 16.301], [-4.098, 18.058, 16.329], [-5.52, 20.52, 16.335], [2.553, 12.01, 16.329], [1.165, 14.406, 16.265], [-4.926, 14.012, 15.972], [-6.375, 16.519, 15.858], [-7.908, 19.173, 15.852], [-0.261, 8.771, 18.111], [-1.696, 11.223, 18.132], [-3.161, 13.669, 18.138], [-4.609, 16.111, 18.119], [-6.037, 18.576, 18.11], [2.027, 10.088, 18.114], [0.615, 12.556, 18.134], [-0.77, 15.048, 18.139], [-2.16, 17.526, 18.121], [-3.58, 19.998, 18.11], [0.171, 10.663, 20.133], [-1.253, 13.129, 20.133], [-2.677, 15.595, 20.133], [-4.101, 18.061, 20.133], [-5.524, 20.527, 20.133], [2.544, 12.033, 20.133], [1.12, 14.499, 20.133], [-5.05, 14.225, 20.133], [-6.474, 16.691, 20.133], [-7.897, 19.157, 20.133], [-0.304, 8.745, 22.128], [-1.728, 11.211, 22.128], [-3.152, 13.677, 22.128], [-4.575, 16.143, 22.128], [-5.999, 18.609, 22.128], [2.069, 10.115, 22.128], [0.645, 12.581, 22.128], [-0.778, 15.047, 22.128], [-2.202, 17.513, 22.128], [-3.626, 19.979, 22.128]]}, "work_of_adhesion_is_capped": "The calculated work to part is larger than the metal's own work of cohesion, so the work of adhesion is the latter. The work to part is the interface's, and a margin of under about 0.1 J/m² doesn't settle which would break first.", "run_times": ["search of a film's placings with PET-MAD (121 atoms): 56 s on 16 vCPUs (AMD EPYC).", "r²SCAN+rVV10 relaxation of a slab, 5 runs (40 to 121 atoms): 41 to 244 s each on 16 vCPUs (AMD EPYC, Intel Xeon)."]}